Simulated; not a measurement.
{"formula": "Sc7Hf", "space_group": "Immm", "property": "a calculation that gave no result", "of": {"calculation": "a calculation of field gradients", "settings": {"element": "Sc", "spin_orbit": false}}, "method": {"name": "a calculation of field gradients, for the crystal as relaxed in r²SCAN", "program": "dft"}, "notes": ["The remaining notes are on the crystal's structure and ground state.", "r²SCAN can give a metal moments that are too large, or that the real one lacks, and can choose the wrong order."], "structure": {"cell": {"a": 3.181, "b": 10.132, "c": 12.052}, "sites": [["Sc", "2a", 0, 0, 0], ["Sc", "4i", 0, 0, 0.2634], ["Sc", "8l", 0, 0.2602, 0.3736], ["Hf", "2d", 0.5, 0, 0.5]], "relaxed_in": "r²SCAN", "starting_structure": "a calculated one from the Alexandria database"}, "ground_state": {"method": "r²SCAN", "program": "dft", "energy_above_hull_meV_per_atom": 79, "magnetic_order": "antiferromagnetic"}, "notes_on_the_results": {"notes": ["The electrons settled in another state when they were calculated again."]}, "run_times": {"this_calculation": ["r²SCAN single point with electric field gradients, 3 runs (16 atoms, spin-polarised): from 4.1 min to 6.2 min (both of those: 240 k-points) on 16 vCPUs (Intel Xeon), summing to 16 min."]}}